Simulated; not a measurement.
{"formula": "Na2MgCrH6", "space_group": "P4/mmm", "property": "magnetic ground state among collinear orders", "method": {"name": "r²SCAN", "program": "dft", "known_error": "On metals of V to Ni other than oxides and halides in our tests, it told rightly whether a magnet has a net moment or is an antiferromagnet in 82 of 96, made strong magnets' net moments 14% too large on average, and gave moments to 13 of 22 that have no magnetic order. Its competing phases and elements may have used any of our builds. Put on one zero, their energies agreed within 0.13 meV per atom in nine of ten, but about one magnetic run in fifty ended in another state."}, "notes": ["The moments are spins alone, and a site's is that within a sphere whose radius is about 0.4 of its atom's shortest bond.", "Plain r²SCAN's moments in the antiferromagnetic metals that we tested were about right where the measured ones are large, but 1 to 2 μB too high where those are about 2 μB or less. Plain r²SCAN also gives moments, small or large, to many metals that have no magnetic order.", "r²SCAN puts the magnetic metals Cr, Fe and Co too low in energy beside many of their compounds, so this crystal's energy above the hull may be too high."], "caution": "Some of these results are doubtful; see the notes after them.", "values": {"magnetic_order": "antiferromagnetic", "kind_of_order_is_decided_in_this_method": false, "net_moment_μB_per_formula_unit": 0.0, "site_moments_μB": {"Cr": [2.65, -2.65]}, "list_of_orders": [{"order": "parallel spins", "energy_meV_per_magnetic_atom": 0}, {"order": "the ground state's order (spins opposed in none of the Cr–Cr pairs at 3.78 Å and all at 7.40 Å)", "energy_meV_per_magnetic_atom": 0.6}, {"order": "spins opposed in 1/4 of the Cr–Cr pairs at 3.78 Å and all at 7.40 Å", "energy_meV_per_magnetic_atom": 47}, {"order": "spins opposed in half of the Cr–Cr pairs at 3.78 Å and all at 7.40 Å", "energy_meV_per_magnetic_atom": 245}, {"order": "spins opposed in all of the Cr–Cr pairs at 3.78 Å and all at 7.40 Å", "energy_meV_per_magnetic_atom": 405}]}, "structure": {"cell": {"a": 3.782, "c": 7.397}, "sites": [["Na", "2g", 0, 0, 0.2622], ["Mg", "1c", 0.5, 0.5, 0], ["Cr", "1d", 0.5, 0.5, 0.5], ["H", "2e", 0, 0.5, 0.5], ["H", "2f", 0, 0.5, 0], ["H", "2h", 0.5, 0.5, 0.2613]], "relaxed_in": "r²SCAN", "starting_structure": "a calculated one, made by putting other elements into a structure from the Materials Project or the Crystallography Open Database and relaxing it with the learned potential PET-OMat"}, "ground_state": {"method": "r²SCAN", "program": "dft", "energy_above_hull_meV_per_atom": 38}, "notes_on_the_results": {"notes": ["By their coarse meshes of k-points, the list's energies can be several meV off.", "The magnetic order is undecided, since the lowest states are too close to rank with confidence. One of them has a net moment of 3.9 μB per formula unit, and the values are for another. Spins are parallel out to 5.35 Å, and opposed in all of the Cr–Cr pairs at 7.40 Å and in none at 7.56 Å. The spins form alternating (001) layers, 7.4 Å apart.", "This is the lowest state found from eight collinear starts. The list's distances and energies, per Cr, are from rougher runs with fewer k-points, on the structure relaxed from parallel spins. With the full k-points, and relaxed only where that promised a gain, this state lies 1.1 meV per Cr below parallel spins. Relaxing this order promised next to no gain, so its structure is the one to which the parallel start relaxed. The list leaves out further states, from +246 up."]}}